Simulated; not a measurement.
{"formula": "HfSi", "space_group": "Pnma", "property": "relaxed structure and ground state", "method": {"name": "r²SCAN-L", "program": "VASP 6.6.1", "in_general": "The crystal is relaxed with density functional theory in VASP, a plane-wave PAW code, using r²SCAN-L, a meta-GGA functional that takes the density's Laplacian in place of the orbitals' kinetic energy, with spin. DFT starts from a learned potential's guess (PET-MAD or PET-OMat) where that lies near the starting structure, and from the starting structure too where the guess goes far. A few collinear magnetic orders are tried wherever a moment survives, and the relaxation keeps the starting symmetry unless such an order lowers it. All this is at 0 K, for perfectly ordered crystals, without zero-point energy, spin–orbit coupling, a Hubbard U or long-range dispersion forces. VASP gives the energies, forces and stresses, and our own optimiser moves the atoms and the cell, with the stress corrected for the finite cutoff. With moments it converges badly in VASP at these settings. In our tests on 16 small magnets a tenth of its runs failed, and only four crystals had a result after four or more hours on 16 CPUs. Four elements that it doesn't take here converged in it to energies that seem too low by over 0.1 eV per atom, and a compound could do the same.", "caveats": ["In our tests this functional took one or more elements, which it isn't run on, to energies that seem too low by over 0.1 eV per atom. A compound could do the same."]}, "structure": {"cell": {"a": 6.882, "b": 3.781, "c": 5.225}, "sites": [["Hf", "4c", 0.1756, 0.25, 0.1256], ["Si", "4c", 0.0432, 0.25, 0.6393]], "relaxed_in": "r²SCAN-L", "starting_structure": "a measured one from the Crystallography Open Database", "before_relaxation": {"space_group": "Pnma", "cell": {"a": 6.889, "b": 3.772, "c": 5.223}, "sites": [["Hf", "4c", 0.178, 0.25, 0.124], ["Si", "4c", 0.04, 0.25, 0.63]]}}, "values": {"volume_Å3_per_atom": 17.0, "density_g_per_cm3": 10.09, "formation_energy_eV_per_atom": -0.727, "band_gap_eV": 0.0, "magnetic_order": "none"}, "measured": ["Measured at an unlisted temperature: a = 6.889 Å, b = 3.772 Å and c = 5.223 Å (Russian Metallurgy, page 128, 1969; COD 1538648). The relaxed volume is 0.2% larger. In the measured cell, the relaxed fractional coordinates put every atom within 0.06 Å of its measured place."], "notes_on_the_results": {"notes": ["Relaxed HfSi: space group Pnma, 8 atoms in the primitive cell, 17.00 Å³ per atom, 10.09 g/cm³", "Neighbours: Hf has 7 Si at 2.70 to 2.88 Å and 6 Hf (2 at 3.34 and 4 at 3.38 Å). Si has 2 Si at 2.46 Å and 7 Hf at 2.70 to 2.88 Å.", "Formation energy: −0.727 eV per atom, from hcp Hf (space group P6_3/mmc) and Si (space group Fd-3m).", "Magnetism: no moments. No lower state came from starting with parallel spins.", "Band gap (r²SCAN-L): none, as the valence and conduction bands overlap, by at least 0.57 eV. The density of states at the Fermi level, averaged over about 0.1 eV, is 0.20 per eV per atom."]}, "run_times": {"this_calculation": ["VASP, r²SCAN-L single point, 3 runs (8 atoms, light settings): from 94 s (168 k-points) to 3.9 min (168 k-points, spin-polarised) on 4 vCPUs, summing to 8.7 min.", "VASP, r²SCAN-L single point (8 atoms, 360 k-points): 3.5 min on 16 vCPUs (AMD EPYC).", "The learned potential PET-OMat, finite-difference Hessian to precondition DFT's relaxation, 2 runs (8 atoms): 8 to 11 s each on 4 vCPUs.", "VASP, r²SCAN-L relaxation, 2 runs (8 atoms): 6.8 min (144 k-points, 4 steps) and 7.0 min (360 k-points, 3 steps) on 16 vCPUs (AMD EPYC).", "VASP, r²SCAN-L single point with band energies (8 atoms, 336 k-points, bands at 738 k-points): 9.5 min on 16 vCPUs (AMD EPYC).", "Together these used 7.8 vCPU-hours."]}}